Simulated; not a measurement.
{"formula": "Cu3O2(PO4)", "space_group": "Cmc2_1", "property": "orbital make-up of the electronic states", "method": {"name": "r²SCAN, with Löwdin's projections of the states", "program": "our DFT code", "known_error": "In our tests on 61 crystals, our DFT code and VASP agreed within 0.05 eV on a centre and 1 point on a share nine times in ten, but another choice of orbitals often changes a share by 10 to 60% of itself, and typically moves a centre by 0.1 eV, or by 0.3 for an early metal's d and 0.7 for a metal's p."}, "notes": ["Our DFT code projects the states on free atoms' orbitals, made orthogonal by Löwdin's method, and our own script averages over energy, so counts and shares are approximate.", "A shell's centre is the mean energy of the middle 80% of its filled states, over all its element's atoms, and its marks are the means around their 10% and 90% points. Its count includes its share of the bonds, so a formally empty shell has one too.", "What a shell has below the lowest energy that is counted, as in the 2s bands of N, O and F, is left out, so its count can be short.", "Energies are from the valence-band top, and states are counted down to −12 eV. A shell may have gaps between its marks, so its centre is a mean and needn't be a level. Weight in a distant band can pull a mark far out, and the centre too.", "The shares of the highest filled and the lowest empty state are means over any states that are degenerate with them. Those within 0.3 eV can differ, since a flatter band nearby can outweigh that state.", "The rest of the states lies in shells that aren't named, such as most elements' outer s, or in no orbital, as between the atoms. Most metals' empty p shells aren't projected on, so their neighbours' counts and shares take in part of that weight.", "The remaining notes are on the crystal's structure and ground state.", "r²SCAN can choose the wrong magnetic order, or give one to a crystal that really has none."], "caution": "The crystal's structure or ground state is in some doubt; see the notes after the results.", "values": {"filled_shells": {"Cu 3d": {"electrons_per_atom": 9.1, "centre_eV": -2.38, "lower_mark_eV": -5.3, "upper_mark_eV": -0.6}, "P 3p": {"electrons_per_atom": 1.1, "centre_eV": -5.91, "lower_mark_eV": -7.1, "upper_mark_eV": -2.4}, "O 2p": {"electrons_per_atom": 5.1, "centre_eV": -3.72, "lower_mark_eV": -6.9, "upper_mark_eV": -0.8}}, "shares_within_0.3_eV_of_the_valence_band_top_percent": {"Cu 3d": 49, "O 2p": 48, "the rest": 3}, "shares_within_0.3_eV_of_the_conduction_band_bottom_percent": {"Cu 3d": 52, "O 2p": 42, "the rest": 6}, "shares_of_the_highest_filled_state_percent": {"O 2p": 57, "Cu 3d": 41, "the rest": 2}, "shares_of_the_lowest_empty_state_percent": {"Cu 3d": 52, "O 2p": 42, "the rest": 6}}, "structure": {"cell": {"a": 7.934, "b": 11.407, "c": 5.094}, "sites": [["Cu", "4a", 0, 0.012, 0], ["Cu", "8b", 0.1871, 0.3755, 0.1061], ["P", "4a", 0, 0.3013, 0.5557], ["O", "4a", 0, 0.3293, 0.8549], ["O", "4a", 0, 0.4138, 0.3742], ["O", "8b", 0.1594, 0.2364, 0.4715], ["O", "8b", 0.1604, 0.0139, 0.7471]], "relaxed_in": "r²SCAN", "starting_structure": "a calculated one from the Alexandria database"}, "ground_state": {"method": "r²SCAN", "program": "our DFT code", "energy_above_hull_meV_per_atom": 72, "magnetic_order": "antiferromagnetic"}, "notes_on_the_results": {"notes": ["The remaining notes are on the crystal's structure and ground state.", "Without a U, the gap in r²SCAN of a compound with moments on an open d shell can be several times too narrow."]}, "run_times": {"this_property": ["Our DFT code, r²SCAN single point with density of states (40 atoms, 72 k-points, 385-point k-mesh for the density of states, spin-polarised): 2.5 min on 16 vCPUs (AMD EPYC)."]}}